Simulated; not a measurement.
{"formula": "Ba2Be2UO6", "space_group": "R-3m", "property": "Bader charges", "method": {"name": "r²SCAN+U (U = 1 eV on uranium), with Bader's analysis of the density", "program": "our DFT code", "known_error": "In our tests on over 100 crystals, our DFT code's and VASP's mean charges of an element differed by 0.01 e in the median, and by about 0.3 e at most, in perchlorates, where our DFT code's match a calculation with all the electrons."}, "notes": ["A Bader charge is not an oxidation state: in a salt it's usually smaller, and in an alloy it also counts how the atoms share the space.", "Our own script averages the atoms' charges, and gives any maximum of the density on a bond between two like atoms of a non-metal or metalloid to those atoms.", "The values leave out spin–orbit coupling.", "The remaining notes are on the crystal's structure and ground state.", "The ground state's moments on uranium are the spins alone, without the orbital moments that spin–orbit coupling brings. The real moments on uranium, and their order, may be quite different, or they may vanish.", "In our tests on UO₂, CeO₂ and CeF₃, the gap in r²SCAN+U was about 1 to 3 eV too narrow (against the measured gaps in Chen and Kaltsoyannis, J. Phys. Chem. C 126, 11426, 2022; Lukens et al., Chemical Science, 2023; and Itoh et al., Journal of Luminescence, 2009).", "With spin–orbit coupling a gap in r²SCAN+U is usually too narrow, so it needn't be nearer the real one than the gap without.", "r²SCAN+U can choose the wrong magnetic order, or give one to a crystal that really has none."], "caution": "The crystal's structure or ground state is in some doubt; see the notes after the results.", "values": {"mean_charges_e": {"Ba": 1.58, "Be": 1.74, "U": 2.56, "O": -1.53}, "mean_basin_volumes_Å3": {"Ba": 23.5, "Be": 1.6, "U": 16.9, "O": 15.8}}, "structure": {"cell": {"a": 5.652, "c": 17.553}, "sites": [["Ba", "6c", 0, 0, 0.2151], ["Be", "6c", 0, 0, 0.4181], ["U", "3a", 0, 0, 0], ["O", "18h", 0.1577, 0.8423, 0.5836]], "relaxed_in": "r²SCAN+U (U = 1 eV on uranium)", "starting_structure": "a calculated one from the Alexandria database"}, "ground_state": {"method": "r²SCAN+U", "program": "our DFT code", "energy_above_hull_meV_per_atom": 37, "magnetic_order": "ferromagnetic", "kind_of_order_is_decided_in_this_method": false}, "notes_on_the_results": {"notes": ["The remaining notes are on the crystal's structure and ground state.", "The magnetic order is undecided, since the lowest states are too close to rank with confidence.", "The gap depends on the order: in r²SCAN+U and on the same k-points, another state, with opposed spins and no net moment, has a gap that is 0.19 eV wider."]}, "run_times": {"this_property": ["Our DFT code, r²SCAN+U single point with Bader charges (11 atoms, 400 k-points, spin-polarised): 17 s on 16 vCPUs (Intel Xeon)."]}}